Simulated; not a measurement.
{"title": "Selective deposition: a molecule's loss from a full layer of MeSH [methanethiol] on amorphous Al₂O₃ with 7.2 OH per nm², by H₂ [hydrogen]", "notation": "A star marks what is bound to the surface. Where an atom or a bond is called the face's, it may be the layer's.", "scope": "Only a few sorts of loss were searched, and “the by-product” is whatever leaves the layer. No other isomer of what leaves was searched.", "series": [{"series": "Selective deposition: a molecule's loss from a layer of MeSH [methanethiol] on each surface, by H₂ [hydrogen]", "what_changes": "the surface"}, {"series": "Selective deposition: a molecule's loss from a layer of each inhibitor on amorphous Al₂O₃ with 7.2 OH per nm², by H₂ [hydrogen]", "what_changes": "the inhibitor"}, {"series": "Selective deposition: a molecule's loss from a layer of MeSH [methanethiol] on amorphous Al₂O₃ with 7.2 OH per nm², by each co-reactant", "what_changes": "the co-reactant"}], "method": {"slab": "The slab was cut from a glass that the learned potential PET-MAD-S 1.6 quenched from the melt, and that r²SCAN+rVV10 relaxed to zero stress. Its lower part is held, and carries three split water molecules. That potential placed the water, and annealed the slab, and r²SCAN+rVV10 then chose among several forms. It carries a layer of CH₃S from MeSH, held by S–Al bonds, in place of some of the face's OH (MeSH + OH* → CH₃S* + H₂O), with 5 in the cell, or 4.5 per nm². Learned potentials proposed that packing, and it's full by our own criterion. For each sort of loss up to three molecules were tried, from the half that the potential finds better held (or the nearest pairs, for a disulfide), and the easiest is given. A weaker one may go sooner, and the last ones later. For this record DFT relaxed all but the 52 held atoms of the slab's 126 (Al₃₆C₅H₂₄S₅O₅₆), in a periodic cell of 10.36 by 10.70 Å at 90° (1.11 nm²) that is 30 Å high.", "dft": "Plane-wave PAW DFT, with a cutoff of 540 eV (around which the plane waves fade out), the Γ point alone, Gaussian smearing of 0.01 eV and a dipole correction. Each gas is one molecule in a box, at the same cutoff. Structures were converged on r²SCAN+rVV10's own forces, to 0.03 eV/Å unless a doubt says otherwise, by our optimiser, in which a learned potential only chooses the next point. Each energy is then a single point with a search for lower electronic states, magnetic ones included. The values in HSE06-D3(BJ), optB88-vdW, rev-vdW-DF2 and ωB97M-V are such single points on r²SCAN+rVV10's structures, and not those methods' own minima or saddles.", "search_for_poses": "The bound state is the lowest unreacted one that the searches for reactions met, so only places near the reacting sites were tried.", "search_for_reactions": "The sorts of reaction were chosen by rule, from the molecule's groups and the face's sites. Each was searched with the potential PET-MAD (PET-MAD-S 1.6, learned from r²SCAN without spin), with D3(BJ) added, from many docked starts at a few sites of each kind, by climbing from half-made bonds and by driving them. DFT followed the likeliest paths of the likeliest sorts, going by their tops and by how firmly their products are held. A product is its own path's, and a lower one may lie at another site. A saddle has a negative curvature in DFT, and was followed down on both sides. No barrier was searched for between the gas, the bound state and a path's own start. A lower path, or another reaction altogether, may exist.", "warnings": "The optimiser's points go through the program's interface for dynamics, which can warn of a trajectory's energy whenever the search jumps to an unrelated structure. A real change of electronic state at a given structure shows against its single point, and is then listed as a doubt.", "states": "All of these are r²SCAN+rVV10's, unless a key names another method. An atom's number is its place in the cell, and a bonded neighbour is any atom within about 1.3 times the sum of the covalent radii, which at a saddle can be a mere contact. Energies count from the surface before the step, with any arriving gas far away. An imaginary wavenumber is from DFT's curvature along a direction that the optimiser's model gave, so its size is a lower limit. A slab's gap and edges are those of the whole thin slab at its k-points, surface states and underside included, so they aren't the material's own. Where a molecule has no bound empty level, its LUMO is a state of its box. The dipole is the whole cell's, and is positive where its positive end is on top. Lists of vibrations hold the other atoms still, and so can give a smaller imaginary one. Positions are those of the molecule and the atoms that hold it, with the vacuum along +z."}, "known_errors": ["This method's transition states missed our check against measurements: r²SCAN+rVV10 put 18 of 19, mostly of small molecules on silicon and metals, lower against the gas than experiments do, and was off by 0.38 eV on average (76% of their mean size, or 3.7 decades in a rate at 250 °C), and rev-vdW-DF2 by 0.30 eV (59%). A second check judged r²SCAN+rVV10's mean errors by pass marks that we fixed beforehand. Its measurements are mostly of small molecules, and its desorptions mostly of weakly bound ones, near 200 K. The 55 free-energy barriers to desorption from metals were 22% off, mostly too high, which passes, but is no better than guessing one value for all (rev-vdW-DF2 was 30% off, mostly too low, and misses). Without Au and Ag r²SCAN+rVV10's error is 32%, which would miss. The 31 on bare oxides and graphite were 18% off, which passes (rev-vdW-DF2 was 29% off, and misses). The 20 prefactors of desorption were 1.5 decades off, mostly too high, which only just passes, but is no better than guessing one value for all. The 16 free-energy barriers to a first reaction on metals were 26% off, mostly too low, which misses (rev-vdW-DF2 was 26% off, mostly too low, and misses). The 14 free-energy barriers to a layer's decomposition on metals were 51% off, mostly too high, which misses, and is no better than guessing one value for all (rev-vdW-DF2 was 50% off, and misses). The worst was four times too high, in a perfect layer that left its fragments no free site, and 3 more layers gave no value. The 10 chances that a precursor reacts at a collision were 4.2 decades off, too high in 8, which misses, and is no better than guessing one value for all (rev-vdW-DF2 was 4.0 decades off, too high in 8, and misses). About half of those references are our estimates from the dose that saturates a face, whereas the calculation is for its best site. The 12 chances that H₂ or CH₄ reacts at a collision with a metal were 1.6 decades off, too high in 12, which passes (rev-vdW-DF2 was 1.0 decades off, too high in 10, and passes). The 43 full layers' densities were 27% off, which misses. On metals the outcome was right for 42 of 43 molecules that react on heating, and 18 of 27 that leave whole, which misses. Another 5 of its slowest cases hadn't ended. No rate was checked for a precursor of Mo, Ru or Hf, on a native oxide, or for any precursor on a layer.", "Outside the rates, energies are electronic ones, extrapolated to no smearing, with no zero-point, thermal or entropy terms and no spin–orbit coupling. They hold for this slab and coverage, and the slab's size wasn't varied for this case.", "The layer is one small, perfect patch, and its neighbours' rearranging adds noise to every energy. A molecule beside a gap, a step or an earlier loss may go much sooner. One that has made further bonds to the face or to its neighbours, which this layer leaves out, may go much later.", "These are calculated steps on ideal slabs, and no forecast of whether or where a film grows, even where the methods agree. A rule that we built on such steps called 22 of 50 published cases of selective deposition rightly (44%), where always saying “no selectivity” gets 25.", "The Al₂O₃ slab isn't in its lowest form. The values here count from the slab as it was prepared, unless they say otherwise."], "doubts": ["This is one patch of 1.1 nm² of one glass, whose sites differ from each other and from other patches'."], "binding": {"value": {"quantity": "adsorption energy, which is negative where it binds. With its sign turned it's the barrier to desorption, if none lies in the way of adsorption", "eV": {"r²SCAN+rVV10": -0.09, "HSE06-D3(BJ)": -0.12, "optB88-vdW": -0.13, "rev-vdW-DF2": -0.1, "ωB97M-V": -0.11}, "agreement": "The slab's 5 methods with dispersion agree on the sign, and span 0.04 eV, about a value near zero."}, "held_by": "no bond or hydrogen bond, going by distances", "shortest_distances_Å": {"its H to the face's S": 2.99}, "states": {"the surface alone": {"bonded_neighbours_Å": {"O69": "Al80 1.72, Al68 1.73", "S113": "C112 1.83, Al87 2.21"}, "bader_charges_e": {"O69": -1.64, "S113": -0.81}, "gap_eV": {"r²SCAN+rVV10": 2.98, "HSE06-D3(BJ)": 3.71}, "band_edges_from_the_vacuum_eV": {"r²SCAN+rVV10": {"highest_filled": -5.34, "lowest_empty": -2.36}, "HSE06-D3(BJ)": {"highest_filled": -5.88, "lowest_empty": -2.17}}, "dipole_e_Å": -0.43}, "the free molecule": {"bonded_neighbours_Å": {"H127": "H128 0.74", "H128": "H127 0.74"}, "bader_charges_e": {"H127": 0.0, "H128": 0.0}, "homo_lumo_gap_eV": {"r²SCAN+rVV10": 10.91, "HSE06-D3(BJ)": 11.49}}, "the bound molecule": {"bonded_neighbours_Å": {"O69": "Al80 1.72, Al68 1.73", "S113": "C112 1.83, Al87 2.21", "H127": "H128 0.75", "H128": "H127 0.75"}, "bader_charges_e": {"O69": -1.64, "S113": -0.81, "H127": 0.0, "H128": -0.01, "sum over the atoms from the gas": -0.01}, "gap_eV": {"r²SCAN+rVV10": 3.0, "HSE06-D3(BJ)": 3.73}, "dipole_e_Å": -0.43}}, "vibrations": {"method": "r²SCAN+rVV10, harmonic, with imaginary wavenumbers written as negative", "moving_atoms": "H2", "zero_point_energy_less_the_reactants_eV": 0.06, "wavenumbers_per_cm": [4356, 325, 242, 205, 108, 92]}, "positions_Å": "Al68 3.53 2.60 13.83; O69 2.57 3.71 14.74; Al80 2.17 5.33 14.30; Al87 7.53 5.14 16.01; C112 8.37 5.38 18.98; S113 6.87 4.79 18.10; H127 3.32 4.24 17.39; H128 3.92 4.59 17.67"}, "reactions": [{"sort": "the group's replacement by the co-reactant", "equation": "CH₃S* + H₂ → MeSH + H*", "reacting_bonds": {"where_the_path's_search_began": "at an Al atom bonded to three O and one S, for the third molecule that was tried", "bonds_to_form": ["H128–S113", "H127–Al87"], "bonds_to_break": ["H127–H128"], "bonds_free_to_break_or_stay": ["S113–Al87"]}, "outcome": "One saddle was found on the path.", "values": [{"quantity": "barrier, from the bound molecule to the highest saddle", "eV": {"r²SCAN+rVV10": 1.56, "HSE06-D3(BJ)": 1.6, "optB88-vdW": 1.63, "rev-vdW-DF2": 1.55, "ωB97M-V": 1.82}, "agreement": "The slab's 5 methods with dispersion span 0.27 eV, or 17% of r²SCAN+rVV10's value."}, {"quantity": "energy of the highest saddle, from the reactants apart", "eV": {"r²SCAN+rVV10": 1.47, "HSE06-D3(BJ)": 1.48, "optB88-vdW": 1.5, "rev-vdW-DF2": 1.45, "ωB97M-V": 1.7}, "agreement": "The slab's 5 methods with dispersion agree on the sign, and span 0.25 eV, or 17% of r²SCAN+rVV10's value."}, {"quantity": "reaction energy with all the products on the surface, from the reactants apart", "eV": {"r²SCAN+rVV10": 0.63, "HSE06-D3(BJ)": 0.56, "optB88-vdW": 0.54, "rev-vdW-DF2": 0.56, "ωB97M-V": 0.58}, "agreement": "The slab's 5 methods with dispersion agree on the sign, and span 0.09 eV, or 14% of r²SCAN+rVV10's value."}, {"quantity": "reaction energy with the by-product in the gas, from the reactants apart", "eV": {"r²SCAN+rVV10": 1.27, "HSE06-D3(BJ)": 1.29, "optB88-vdW": 1.26, "rev-vdW-DF2": 1.18, "ωB97M-V": 1.2}, "agreement": "The slab's 5 methods with dispersion agree on the sign, and span 0.11 eV, or 9% of r²SCAN+rVV10's value."}, {"quantity": "desorption energy of the by-product, which includes the surface's relaxation afterwards, with no barrier searched for", "eV": {"r²SCAN+rVV10": 0.64, "HSE06-D3(BJ)": 0.72, "optB88-vdW": 0.72, "rev-vdW-DF2": 0.62, "ωB97M-V": 0.62}, "agreement": "The slab's 5 methods with dispersion agree on the sign, and span 0.10 eV, or 16% of r²SCAN+rVV10's value."}], "states": [{"state": "the path's start", "is": "a minimum", "energy_eV": -0.04, "lengths_Å": {"H128–S113": 2.97, "H127–Al87": 4.19, "H127–H128": 0.75, "S113–Al87": 2.21}}, {"state": "the saddle", "is": "a saddle", "energy_eV": 1.47, "lengths_Å": {"H128–S113": 1.61, "H127–Al87": 1.73, "H127–H128": 1.03, "S113–Al87": 2.86}, "angles_deg": {"H127–H128–S113": 165, "Al87–S113–H128": 40, "H128–H127–Al87": 85, "S113–Al87–H127": 64}, "imaginary_wavenumber_per_cm": 531, "bonded_neighbours_Å": {"Al87": "H127 1.73, H128 1.93, O88 1.76, O71 1.80, O81 1.81, S113 2.86", "S113": "H128 1.61, C112 1.82, Al87 2.86", "H127": "Al87 1.73", "H128": "S113 1.61, Al87 1.93"}, "bader_charges_e": {"Al87": 2.55, "S113": -0.47, "H127": -0.5, "H128": 0.18}, "gap_eV": {"r²SCAN+rVV10": 2.98, "HSE06-D3(BJ)": 3.7}, "dipole_e_Å": -0.41}, {"state": "the path's end", "is": "a minimum", "energy_eV": 0.63, "lengths_Å": {"H128–S113": 1.35, "H127–Al87": 1.59, "H127–H128": 2.14, "S113–Al87": 4.17}, "bonded_neighbours_Å": {"Al87": "H127 1.59, O88 1.76, O71 1.80, O81 1.84", "S113": "H128 1.35, C112 1.82", "H127": "Al87 1.59", "H128": "S113 1.35"}, "bader_charges_e": {"Al87": 2.52, "S113": -0.04, "H127": -0.76, "H128": 0.02}, "gap_eV": {"r²SCAN+rVV10": 3.07, "HSE06-D3(BJ)": 3.8}, "dipole_e_Å": -0.3}, {"state": "the surface after the step", "is": "a minimum", "lengths_Å": {"H127–Al87": 1.58}, "bonded_neighbours_Å": {"Al87": "H127 1.58, O88 1.76, O71 1.81, O81 1.84", "H127": "Al87 1.58"}, "bader_charges_e": {"Al87": 2.51, "H127": -0.77}, "gap_eV": {"r²SCAN+rVV10": 3.02, "HSE06-D3(BJ)": 3.76}, "band_edges_from_the_vacuum_eV": {"r²SCAN+rVV10": {"highest_filled": -5.37, "lowest_empty": -2.35}, "HSE06-D3(BJ)": {"highest_filled": -5.9, "lowest_empty": -2.14}}, "dipole_e_Å": -0.42}, {"state": "the leaving gas", "is": "a molecule of CH₄S", "lengths_Å": {"H128–S113": 1.34}, "bonded_neighbours_Å": {"S113": "H128 1.34, C112 1.81", "H128": "S113 1.34"}, "bader_charges_e": {"S113": 0.02, "H128": -0.06}, "homo_lumo_gap_eV": {"r²SCAN+rVV10": 5.39, "HSE06-D3(BJ)": 5.78}}], "vibrations_at_its_top": {"method": "r²SCAN+rVV10, harmonic, with imaginary wavenumbers written as negative", "moving_atoms": "CH6AlOS", "zero_point_energy_less_the_reactants_eV": 0.09, "wavenumbers_per_cm": [3135, 3123, 3088, 2989, 1652, 1474, 1464, 1439, 1351, 1265, 1169, 1041, 981, 978, 765, 709, 668, 622, 570, 436, 402, 346, 257, 189, 174, 159, 109, 97, 42, -515]}, "positions_Å": {"the saddle": "O71 8.65 6.58 15.93; O81 6.06 4.80 14.96; Al87 7.48 5.21 16.00; O88 8.65 3.99 15.48; C112 7.77 4.21 19.31; S113 6.45 3.67 18.18; H114 8.68 3.64 19.15; H115 8.00 5.26 19.11; H116 7.43 4.12 20.34; H127 6.60 6.08 17.20; H128 6.37 5.15 17.57", "the surface after the step": "O71 8.58 6.60 15.90; O81 6.08 4.82 14.97; Al87 7.52 5.14 16.06; O88 8.67 3.96 15.45; H127 7.01 5.00 17.56"}}], "rates": {"about": "Rates are by transition-state theory, from each named method's energies on r²SCAN+rVV10's structures, with a value for each temperature. The spread is the range of the methods' logarithms. rev-vdW-DF2 and optB88-vdW are close kin, so their agreement shows little. Gases are ideal, with their translation, rigid rotation, symmetry number and spin. Calculated vibrations are r²SCAN+rVV10's harmonic ones, of the whole molecule and of the surface's light atoms that it engages. A small imaginary one counts as real, and any under 50 cm⁻¹ is raised to that. Every site is taken to cover 0.2 nm², to match the calculated one, to ignore its neighbours and to trap each molecule that strikes it while it's empty. Desorption follows from that by detailed balance. “At once” marks a constant over kT/h, about 10¹³ s⁻¹, where this theory fails and no spread is given. A reaction's rate is how fast an unreacted site is converted for good, if that were its only reaction. A layer's group that leaves as a molecule counts as lost only once it's in the gas. The rate includes the wait for a molecule, so it can't exceed the collisions, and methods that all reach that limit may still differ on the barrier. Tunnelling, other conformers and a weakly bound molecule's free gliding are left out, so the spread isn't the whole error. These are single steps on an ideal face, and not rates of growth.", "celsius": [150, 250, 350, 450], "gas_pressure_Pa": 10, "log10_collisions_with_a_site_per_second": [5.3, 5.2, 5.2, 5.1], "the_whole_molecule": {"vibrations": "calculated", "entropy_of_adsorption_J_per_mol_K_at_250_C_and_1_bar": -74, "desorption": {"log10_prefactor_per_second_at_250_C": 12.9, "arrhenius_activation_energy_eV_at_250_C": {"rev-vdW-DF2": 0.01, "optB88-vdW": 0.04, "HSE06-D3(BJ)": 0.03, "ωB97M-V": 0.02}, "log10_rate_constant_per_second": {"r²SCAN+rVV10": [12.9, 12.9, 12.9, 12.8], "rev-vdW-DF2": [12.8, 12.8, 12.8, 12.8], "optB88-vdW": [12.4, 12.5, 12.5, 12.6], "HSE06-D3(BJ)": [12.5, 12.6, 12.6, 12.6], "ωB97M-V": [12.6, 12.6, 12.7, 12.7], "spread": [0.5, 0.4, 0.4, 0.2]}}, "log10_share_of_sites_taken_if_it_did_not_react": {"r²SCAN+rVV10": [-7.6, -7.7, -7.7, -7.7], "rev-vdW-DF2": [-7.5, -7.6, -7.6, -7.6], "optB88-vdW": [-7.1, -7.3, -7.4, -7.4], "HSE06-D3(BJ)": [-7.2, -7.4, -7.4, -7.5], "ωB97M-V": [-7.3, -7.4, -7.5, -7.5], "spread": [0.5, 0.4, 0.3, 0.3]}}, "reactions": [{"equation": "CH₃S* + H₂ → MeSH + H*", "vibrations": "calculated", "over_its_transition_state_from_the_bound_molecule": {"log10_prefactor_per_second_at_250_C": 10.4, "arrhenius_activation_energy_eV_at_250_C": {"r²SCAN+rVV10": 1.5, "rev-vdW-DF2": 1.5, "optB88-vdW": 1.58, "HSE06-D3(BJ)": 1.54, "ωB97M-V": 1.76}, "log10_rate_constant_per_second": {"r²SCAN+rVV10": [-7.5, -4.1, -1.8, -0.1], "rev-vdW-DF2": [-7.5, -4.0, -1.7, -0.1], "optB88-vdW": [-8.4, -4.8, -2.4, -0.6], "HSE06-D3(BJ)": [-8.0, -4.5, -2.1, -0.4], "ωB97M-V": [-10.6, -6.6, -3.9, -1.9], "spread": [3.1, 2.6, 2.2, 1.8]}}, "log10_reverse_rate_constant_per_second": {"r²SCAN+rVV10": [2.5, 4.3, 5.5, 6.4], "rev-vdW-DF2": [1.9, 3.8, 5.1, 6.0], "optB88-vdW": [1.1, 3.1, 4.5, 5.5], "HSE06-D3(BJ)": [1.6, 3.6, 4.9, 5.9], "ωB97M-V": [-0.9, 1.5, 3.2, 4.4], "spread": [3.4, 2.8, 2.3, 2.0]}, "desorption_of_its_by_product": {"log10_prefactor_per_second_at_250_C": 15.8, "arrhenius_activation_energy_eV_at_250_C": {"r²SCAN+rVV10": 0.53, "rev-vdW-DF2": 0.51, "optB88-vdW": 0.6, "HSE06-D3(BJ)": 0.61, "ωB97M-V": 0.51}, "log10_rate_constant_per_second": {"r²SCAN+rVV10": [9.5, 10.7, 11.5, 12.1], "rev-vdW-DF2": [9.7, 10.9, 11.7, 12.2], "optB88-vdW": [8.5, 9.9, 10.9, 11.5], "HSE06-D3(BJ)": [8.5, 9.9, 10.8, 11.5], "ωB97M-V": [9.7, 10.9, 11.6, 12.2], "spread": [1.2, 1.0, 0.9, 0.7]}}, "log10_chance_that_a_colliding_molecule_reacts_before_it_leaves": {"r²SCAN+rVV10": [-20.4, -17.0, -14.6, -12.9], "rev-vdW-DF2": [-20.2, -16.8, -14.5, -12.9], "optB88-vdW": [-20.8, -17.3, -14.9, -13.2], "HSE06-D3(BJ)": [-20.5, -17.1, -14.7, -13.0], "ωB97M-V": [-23.2, -19.2, -16.5, -14.6], "spread": [3.0, 2.4, 2.0, 1.7]}, "log10_rate_per_site_per_second": {"r²SCAN+rVV10": [-15.1, -11.8, -9.5, -7.8], "rev-vdW-DF2": [-15.0, -11.6, -9.4, -7.7], "optB88-vdW": [-15.6, -12.1, -9.8, -8.1], "HSE06-D3(BJ)": [-15.2, -11.9, -9.5, -7.9], "ωB97M-V": [-17.9, -14.0, -11.4, -9.4], "spread": [2.9, 2.4, 2.0, 1.7]}}]}, "run_times": ["r²SCAN+rVV10 relaxation, with the learned potential PET-MAD choosing the steps, 6 runs (122 to 128 atoms): 41 to 153 s each on 16 vCPUs (AMD EPYC, Intel Xeon).", "r²SCAN+rVV10 single point, with a search for lower electronic states, 9 runs (122 to 128 atoms): 48 to 181 s each on 16 vCPUs (AMD EPYC, Intel Xeon).", "r²SCAN+rVV10 relaxation of a molecule in the DFT code, with the learned potential PET-MAD choosing the steps, 2 runs (2 to 6 atoms): 13 to 50 s each on 8 vCPUs (AMD EPYC, Intel Xeon).", "r²SCAN+rVV10 single point of a molecule in the DFT code, with a search for lower electronic states, 2 runs (2 to 6 atoms): 18 to 26 s each on 8 vCPUs (AMD EPYC).", "search for the step's paths with the learned potential PET-MAD and D3(BJ) (128 atoms): 2,371 s on 32 vCPUs (AMD EPYC).", "r²SCAN+rVV10 search for saddles and their ends in the DFT code, with the learned potential PET-MAD choosing the steps (128 atoms): 1,220 s on 16 vCPUs (Intel Xeon).", "anneals by molecular dynamics, and relaxations with a learned potential, and not DFT (122 atoms): 58 s on one shared H100.", "rev-vdW-DF2 single point of a molecule in the DFT code, with a search for lower electronic states, 2 runs (2 to 6 atoms): 10 to 41 s each on 8 vCPUs (AMD EPYC, Intel Xeon).", "optB88-vdW single point of a molecule in the DFT code, with a search for lower electronic states, 2 runs (2 to 6 atoms): 10 to 18 s each on 8 vCPUs (AMD EPYC).", "HSE06-D3(BJ) single point of a molecule in the DFT code, with a search for lower electronic states, 2 runs (2 to 6 atoms): 9 to 42 s each on 8 vCPUs (AMD EPYC, Intel Xeon).", "ωB97M-V single point of a molecule in the DFT code, with a search for lower electronic states, 2 runs (2 to 6 atoms): 25 to 118 s each on 8 vCPUs (AMD EPYC, Intel Xeon).", "rev-vdW-DF2 single point, with a search for lower electronic states (126 atoms): 64 s on 16 vCPUs (Intel Xeon).", "optB88-vdW single point, with a search for lower electronic states (126 atoms): 95 s on 16 vCPUs (Intel Xeon).", "HSE06-D3(BJ) single point, with a search for lower electronic states (126 atoms): 198 s on 16 vCPUs (Intel Xeon).", "ωB97M-V single point, with a search for lower electronic states (126 atoms): 457 s on 16 vCPUs (AMD EPYC).", "rev-vdW-DF2 single points on 4 structures in the DFT code, with a search for lower electronic states (128 atoms): 388 s on 16 vCPUs (Intel Xeon).", "optB88-vdW single points on 4 structures in the DFT code, with a search for lower electronic states (128 atoms): 196 s on 16 vCPUs (AMD EPYC).", "HSE06-D3(BJ) single points on 4 structures in the DFT code, with a search for lower electronic states (128 atoms): 1,509 s on 16 vCPUs (Intel Xeon).", "ωB97M-V single points on 4 structures in the DFT code, with a search for lower electronic states (128 atoms): 2,246 s on 16 vCPUs (AMD EPYC).", "r²SCAN+rVV10 force constants by finite differences in the DFT code, 6 runs (122 to 128 atoms): 55 to 888 s each on 16 vCPUs (AMD EPYC, Intel Xeon).", "r²SCAN+rVV10 force constants by finite differences in the DFT code, 2 runs (2 to 6 atoms): 25 to 119 s each on 8 vCPUs (AMD EPYC)."]}